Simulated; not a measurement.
{"formula": "CrFe2Ni6", "space_group": "Fmmm", "property": "magnetic ground state among collinear orders", "method": {"name": "r²SCAN", "program": "dft", "known_error": "On metals of V to Ni other than oxides and halides in our tests, it told rightly whether a magnet has a net moment or is an antiferromagnet in 82 of 96, made strong magnets' net moments 14% too large on average, and gave moments to 13 of 22 that have no magnetic order. Its competing phases and elements may have used any of our builds. Put on one zero, their energies agreed within 0.13 meV per atom in nine of ten, but about one magnetic run in fifty ended in another state."}, "notes": ["The moments are spins alone, and a site's is that within a sphere whose radius is about 0.4 of its atom's shortest bond.", "A label such as Ni1 counts that element's sites, in the structure's order.", "Moments that are too large can reverse the polarisation's sign, as they do in iron.", "r²SCAN puts the magnetic metals Cr, Fe and Co too low in energy beside many of their compounds, so one that has been made can seem unstable, most of all where that element is among its competing phases.", "In our tests r²SCAN made most magnetic metals' net moments too large, a few by over half. A weak moment can be several times too large, and even a large one may not be real."], "caution": "Some of these results are doubtful; see the notes after them.", "structure": {"cell": {"a": 3.524, "b": 10.688, "c": 10.544}, "sites": [["Cr", "4a", 0, 0, 0], ["Fe", "8h", 0, 0.3345, 0], ["Ni", "8i", 0, 0, 0.331], ["Ni", "16m", 0, 0.1683, 0.1667]], "relaxed_in": "r²SCAN", "starting_structure": "a calculated one from the Alexandria database"}, "values": {"magnetic_order": "ferrimagnetic", "kind_of_order_is_decided_in_this_method": true, "net_moment_μB_per_formula_unit": 5.86, "magnetisation_T": 0.69, "site_moments_μB": {"Cr": -2.69, "Fe": 2.94, "Ni1": 0.48, "Ni2": 0.61}, "spin_polarisation_at_fermi_level_percent": -64, "list_of_orders": [{"order": "the ground state's order (spins opposed in all of the Cr–Fe pairs at 2.50 Å, none of the Fe–Fe pairs at 2.52 Å and none of the Cr–Cr pairs at 5.56 Å)", "energy_meV_per_magnetic_atom": 0}, {"order": "spins opposed in all of the Cr–Fe pairs at 2.50 Å, none of the Fe–Fe pairs at 2.52 Å and all of the Cr–Cr pairs at 5.56 Å", "energy_meV_per_magnetic_atom": 57}, {"order": "spins opposed in half of the Cr–Fe pairs at 2.50 Å, none of the Fe–Fe pairs at 2.52 Å and none of the Cr–Cr pairs at 5.56 Å", "energy_meV_per_magnetic_atom": 73}]}, "ground_state": {"method": "r²SCAN", "program": "dft", "energy_above_hull_meV_per_atom": 96}, "notes_on_the_results": {"notes": ["By their coarse meshes of k-points, the list's energies can be several meV off.", "The polarisation is averaged over about 0.1 eV, and is negative since it favours the minority spin.", "Spins are opposed in all of the Cr–Fe pairs at 2.50 Å and in all of the Cr–Ni2 pairs at 2.52 Å.", "This is the lowest state found from 14 collinear starts. The list's distances and energies, per magnetic atom, are from rougher runs with fewer k-points, on the structure relaxed from parallel spins. Some spins of a parallel start turned over by themselves, so there is no relaxed parallel state to compare with. The list leaves out further states, from +83 up. The atoms that count as magnetic here are all of the Cr, all of the Fe and 2/3 of the Ni."]}}